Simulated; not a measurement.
{"formula": "CsBiFeCl6", "space_group": "C2", "property": "refractive index and optical absorption", "method": {"name": "r²SCAN+U+rVV10 by independent particles, moved to HSE06's gap, without excitons, local fields, phonons or spin–orbit coupling", "program": "dft", "known_error": "We have no test on magnets, and in our tests on 54 other crystals with direct gaps over 1.2 eV, it missed the refractive index measured below the gap by 3% on average."}, "notes": ["In a magnet one shift for all transitions is crude, and those within an ion's own shell, which colour many such crystals, are missing. If p, d or f levels of Bi form a band edge, spin–orbit coupling mixes them, which can brighten a weak or forbidden transition, though not one that parity forbids, and can shrink the spread between polarisations.", "Spin–orbit coupling, which is left out, narrows the band gap by an estimated 0.62 eV, and may move the onsets by as much. A solar cell's efficiency could be far from this one.", "The onsets share the error of HSE06's gap. In our tests on 44 magnetic insulators of 3d metals, HSE06 missed the measured gap, mostly an edge of absorption, by 0.7 eV on average, and was usually too wide.", "Coordinates of k are in the reciprocal axes of the conventional cell.", "The remaining notes are on the crystal's structure and ground state.", "The crystal's structure is within 0.1 Å of space group P312.", "In our tests on five chlorides and bromides, the gap in r²SCAN with a U was up to 1.5 eV too narrow.", "With spin–orbit coupling a gap in r²SCAN+U+rVV10 is usually too narrow, so it needn't be nearer the real one than the gap without.", "r²SCAN+U+rVV10 can choose the wrong magnetic order, or give one to a crystal that really has none.", "With a U, an order of the d orbitals can distort a crystal far more than it really does."], "caution": "Some of these results are doubtful; see the notes after them.", "structure": {"cell": {"a": 6.765, "b": 11.741, "c": 7.638, "beta": 90.23}, "sites": [["Cs", "2a", 0, 0, 0], ["Bi", "2b", 0, 0.3325, 0.5], ["Fe", "2b", 0, 0.6673, 0.5], ["Cl", "4c", 0.1296, 0.5136, 0.6931], ["Cl", "4c", 0.1648, 0.8101, 0.6919], ["Cl", "4c", 0.2017, 0.181, 0.6971]], "relaxed_in": "r²SCAN+U+rVV10 (U = 2.5 eV on Fe)", "starting_structure": "a calculated one from the Alexandria database"}, "values": {"refractive_index_at_long_wavelengths": 1.79, "electronic_permittivity": 3.21, "refractive_index_at_589_nm": 1.84, "refractive_index_at_589_nm_by_polarisation": {"at 6° from c": 1.81, "along b": 1.85, "nearly perpendicular to the bc plane": 1.85}, "birefringence_at_long_wavelengths": 0.039, "birefringence_at_589_nm": 0.046, "abbe_number": 24, "onset_of_direct_absorption_at_1_per_μm_eV": 3.82, "onset_above_band_gap_eV": 0.11, "onset_of_direct_absorption_at_10_per_μm_eV": 4.94, "direct_absorption_at_589_nm_per_μm": 0, "efficiency_of_an_ideal_solar_cell_0.5_μm_thick_by_direct_absorption_percent": 0.1}, "ground_state": {"method": "r²SCAN+U+rVV10", "program": "dft", "energy_above_hull_meV_per_atom": 46, "magnetic_order": "ferromagnetic", "kind_of_order_is_decided_in_this_method": false}, "notes_on_the_results": {"notes": ["Every transition is moved up by 0.65 eV, which makes the least direct gap 3.81 eV, as in HSE06. The band gap in HSE06 is 3.72 eV, and without phonons nothing is absorbed between the two.", "The transition across r²SCAN+U+rVV10's least direct gap, at a point near k = (0.14, 0.06, −0.39), is weak: its Kane energy 2|p|²/m is 0.03 eV, as a mean over polarisations. The first transition at that point whose mean Kane energy is 1 eV or more lies 1.26 eV higher.", "Some polarisation reaches 1 per μm at 3.81 eV, but from 4.34 to 4.52 eV none does, and only at 4.60 eV do they all. The first polarisation lies along b and the last at 33° from c, 90° apart. In between, the strongest absorption falls back to 0.13 per μm, at 3.93 eV.", "Up to 11 eV, the mean ε₂, smoothed by 0.1 eV, has peaks of 4.6 at 5.6 eV, 4.7 at 6.6 eV and 2.6 at 9.6 eV.", "A weaker band lies below the main absorption, and the onset at 1 per μm may be either's.", "The remaining notes are on the crystal's structure and ground state.", "The crystal's relaxation began in space group P312 with 9 atoms in the primitive cell, and didn't keep that symmetry.", "The magnetic order is undecided, since the lowest states are too close to rank with confidence."]}, "run_times": {"this_property": ["HSE06 single point with band energies (9 atoms, 3×3×3 k-mesh, bands at 6 k-points, spin-polarised): 96 s on 16 vCPUs (Intel Xeon).", "r²SCAN+U+rVV10 single point with independent-particle optics (9 atoms, 144 k-points, 72-point k-mesh for the optics, 101 bands, k·p interpolation between the k-points, spin-polarised): 94 s on 16 vCPUs (Intel Xeon).", "r²SCAN+U+rVV10 single point with independent-particle optics (9 atoms, 144 k-points, 1 k-point for the optics, 27 empty bands, spin-polarised): 95 s on 16 vCPUs (Intel Xeon).", "Together these used 76 vCPU-minutes."]}}